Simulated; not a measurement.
{"formula": "Ti2VMn5B2", "space_group": "P4/mbm", "property": "Bader charges", "method": {"name": "r²SCAN, with Bader's analysis of the density", "program": "our DFT code", "known_error": "In our tests on over 100 crystals, our DFT code's and VASP's mean charges of an element differed by 0.01 e in the median, and by about 0.3 e at most, in perchlorates, where our DFT code's match a calculation with all the electrons."}, "notes": ["Sites are numbered by element in the order of the structure's list, and are given only where an element's atoms differ by 0.05 e or more.", "A Bader charge is not an oxidation state: in a salt it's usually smaller, and in an alloy it also counts how the atoms share the space.", "Our own script averages the atoms' charges, and gives any maximum of the density on a bond between two like atoms of a non-metal or metalloid to those atoms.", "Electrons between the atoms, as in an electride, count as an atom's unless the density has a maximum there.", "The remaining notes are on the crystal's structure and ground state.", "r²SCAN can give a metal moments that are too large, or that the real one lacks, and can choose the wrong order."], "values": {"mean_charges_e": {"Ti": 1.36, "V": 0.52, "Mn": -0.2, "B": -1.13}, "charges_of_unlike_sites_e": {"Mn1": -0.09, "Mn2": -0.22}, "mean_basin_volumes_Å3": {"Ti": 9.8, "V": 11.3, "Mn": 12.7, "B": 9.9}}, "structure": {"cell": {"a": 8.732, "c": 3.003}, "sites": [["Ti", "4g", 0.167, 0.667, 0], ["V", "2a", 0, 0, 0], ["Mn", "2c", 0, 0.5, 0.5], ["Mn", "8j", 0.0699, 0.2134, 0.5], ["B", "4g", 0.3771, 0.8771, 0]], "relaxed_in": "r²SCAN", "starting_structure": "a calculated one from the Alexandria database"}, "ground_state": {"method": "r²SCAN", "program": "our DFT code", "energy_above_hull_meV_per_atom": 61, "magnetic_order": "ferrimagnetic"}, "run_times": {"this_property": ["Our DFT code, r²SCAN single point with Bader charges (20 atoms, 352 k-points, spin-polarised): 1.7 min on 16 vCPUs (Intel Xeon)."]}}